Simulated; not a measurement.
{"formula": "Cs6GaSb3", "space_group": "P2_1/m", "property": "surface energy and band edges", "of": {"face": "(0 0 1)", "termination": "Cs, with Cs at 0.75 Å and Sb at 1.31 Å beneath it as cut"}, "method": {"name": "r²SCAN+rVV10 on a slab, with HSE06 for the band edges that are marked so", "program": "dft", "known_error": "In our tests on ten faces, ionisation energies were on average 0.4 eV off in HSE06 and 0.8 in r²SCAN, and up to 1.1 and 1.7 too low (MgO), and seven faces' affinities 0.3 and 0.4 eV off on average, and up to 0.9 and 1.2; the surface energy is untested."}, "notes": ["The band edges are the crystal's own, and leave out the face's states in the gap.", "The cut breaks 14.4 Cs–Sb (3.82 to 4.24 Å) bonds per nm², besides 14.4 Cs–Cs (3.82 to 4.50 Å) contacts, for the two new faces together.", "The slab is bare and stoichiometric. A learned potential (PET-OMat) chose its cut and starting positions, from which r²SCAN+rVV10 relaxed it, with its middle held. A reconstruction may have been missed.", "The values leave out spin–orbit coupling.", "The remaining notes are on the crystal's structure and ground state.", "Without spin–orbit coupling, a narrow gap in r²SCAN+rVV10 of a compound of Sb, Te, Hg or Tl can be too wide as well as too narrow."], "caution": "Some of these results are doubtful; see the notes after them.", "values": {"surface_energy_J_per_m2": 0.34, "ionisation_energy_eV": 1.87, "electron_affinity_eV": 0.87, "ionisation_energy_hse06_eV": 1.99, "electron_affinity_hse06_eV": 0.78, "gap_at_face_eV": 0.51, "empty_surface_states_below_conduction_bottom_eV": 0.49, "tensile_surface_stress_averaged_over_directions_N_per_m": 0.5, "outer_atoms_move_out_from_slab_middle_A": {"Cs": 0.14}}, "structure": {"cell": {"a": 10.785, "b": 6.456, "c": 12.675, "beta": 101.21}, "sites": [["Cs", "2e", 0.0437, 0.25, 0.0789], ["Cs", "2e", 0.0522, 0.25, 0.4455], ["Cs", "2e", 0.3692, 0.25, 0.9811], ["Cs", "2e", 0.378, 0.25, 0.3253], ["Cs", "2e", 0.4018, 0.25, 0.6343], ["Cs", "2e", 0.7406, 0.25, 0.2162], ["Ga", "2e", 0.8249, 0.25, 0.7206], ["Sb", "2e", 0.0714, 0.25, 0.7675], ["Sb", "2e", 0.6901, 0.25, 0.876], ["Sb", "2e", 0.7127, 0.25, 0.5178]], "relaxed_in": "r²SCAN+rVV10", "starting_structure": "a measured one from the Crystallography Open Database", "slab": {"atoms": 40, "thickness_A": 24.9, "surface_cell": {"a": 6.46, "b": 10.79, "gamma": 90.0}}}, "ground_state": {"method": "r²SCAN+rVV10", "program": "dft", "energy_above_hull_meV_per_atom": 0, "magnetic_order": "none"}, "notes_on_the_results": {"notes": ["The lowest of the face's empty states lies only 1.36 eV under the vacuum level, and so may reach well outside the face."]}, "run_times": {"this_property": ["The learned potential PET-OMat, first guess at the structure, which DFT may not use (20 atoms): 11 s on 4 vCPUs (AMD EPYC).", "The learned potential PET-OMat, screening and relaxations of candidate slabs, 3 runs (at most 128 atoms): from 59 s (1 face) to 10 min (16 faces) on 16 vCPUs (AMD EPYC), summing to 12 min.", "r²SCAN+rVV10 relaxation in a fixed cell, 8 runs (cell with vacuum): from 16 s (20 atoms, 6 k-points, 4 steps) to 97 s (60 atoms, 8 k-points, 6 steps) on 16 vCPUs (AMD EPYC), summing to 6.8 min.", "r²SCAN+rVV10 single point, 13 runs: from 13 s (20 atoms, 45 k-points) to 68 s (60 atoms, 10 k-points, cell with vacuum) on 16 vCPUs (AMD EPYC), summing to 6.3 min.", "r²SCAN+rVV10 single point, 2 runs (20 atoms, 6 k-points, cell with vacuum): 31 to 36 s each on 4 vCPUs (AMD EPYC).", "r²SCAN+rVV10 single point with band energies, 5 runs: from 12 s (20 atoms, 30 k-points, bands at 1 k-point) to 2.6 min (60 atoms, 10 k-points, bands at 14 k-points, cell with vacuum) on 16 vCPUs (AMD EPYC), summing to 7.1 min.", "r²SCAN+rVV10 single point with band energies (20 atoms, 12 k-points, bands at 1 k-point): 16 s on 4 vCPUs (AMD EPYC).", "HSE06 single point with band energies (20 atoms, 12 k-points, bands at 2 k-points): 31 s on 32 vCPUs (AMD EPYC).", "HSE06 single point, 4 runs (6 k-points, cell with vacuum): from 52 s (20 atoms) to 3.7 min (40 atoms) on 16 vCPUs (AMD EPYC), summing to 9.3 min.", "Together these used 11 vCPU-hours.", "These runs were for 4 cuts of its faces together."]}}